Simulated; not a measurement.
{"formula": "KCr(SeO4)2", "space_group": "C2/m", "property": "orbital make-up of the electronic states", "method": {"name": "r²SCAN, with Löwdin's projections of the states", "program": "our DFT code", "known_error": "In our tests on 61 crystals, our DFT code and VASP agreed within 0.05 eV on a centre and 1 point on a share nine times in ten, but another choice of orbitals often changes a share by 10 to 60% of itself, and typically moves a centre by 0.1 eV, or by 0.3 for an early metal's d and 0.7 for a metal's p."}, "notes": ["Our DFT code projects the states on free atoms' orbitals, made orthogonal by Löwdin's method, and our own script averages over energy, so counts and shares are approximate.", "A shell's centre is the mean energy of the middle 80% of its filled states, over all its element's atoms, and its marks are the means around their 10% and 90% points. Its count includes its share of the bonds, so a formally empty shell has one too.", "What a shell has below the lowest energy that is counted, as in the 2s bands of N, O and F, is left out, so its count can be short.", "Energies are from the valence-band top, and states are counted down to −12 eV, or −17 for K 3p. A shell may have gaps between its marks, so its centre is a mean and needn't be a level. Weight in a distant band can pull a mark far out, and the centre too.", "The shares of the highest filled and the lowest empty state are means over any states that are degenerate with them. Those within 0.3 eV can differ, since a flatter band nearby can outweigh that state.", "The rest of the states lies in shells that aren't named, such as most elements' outer s, or in no orbital, as between the atoms. Most metals' empty p shells aren't projected on, so their neighbours' counts and shares take in part of that weight.", "These states are calculated without spin–orbit coupling, which would split Se 4p.", "The remaining notes are on the crystal's structure and ground state.", "r²SCAN can choose the wrong magnetic order, or give one to a crystal that really has none."], "caution": "The crystal's structure or ground state is in some doubt; see the notes after the results.", "values": {"filled_shells": {"K 3p": {"electrons_per_atom": 6.0, "centre_eV": -11.58, "lower_mark_eV": -11.6, "upper_mark_eV": -11.4}, "Cr 3d": {"electrons_per_atom": 4.0, "centre_eV": -2.03, "lower_mark_eV": -6.1, "upper_mark_eV": -0.1}, "Se 4p": {"electrons_per_atom": 1.4, "centre_eV": -6.53, "lower_mark_eV": -7.4, "upper_mark_eV": -3.9}, "O 2p": {"electrons_per_atom": 4.9, "centre_eV": -3.43, "lower_mark_eV": -7.3, "upper_mark_eV": -1.6}}, "shares_within_0.3_eV_of_the_valence_band_top_percent": {"Cr 3d": 61, "O 2p": 34, "Se 4p": 1, "the rest": 3}, "shares_within_0.3_eV_of_the_conduction_band_bottom_percent": {"Cr 3d": 58, "O 2p": 22, "Se 4p": 2, "the rest": 18}, "shares_of_the_highest_filled_state_percent": {"Cr 3d": 56, "O 2p": 40, "the rest": 3}, "shares_of_the_lowest_empty_state_percent": {"Cr 3d": 57, "O 2p": 20, "Se 4p": 2, "the rest": 21}}, "structure": {"cell": {"a": 8.261, "b": 5.394, "c": 7.913, "beta": 95.54}, "sites": [["K", "2a", 0, 0, 0], ["Cr", "2c", 0, 0, 0.5], ["Se", "4i", 0.3751, 0, 0.6974], ["O", "4i", 0.2375, 0, 0.5319], ["O", "4i", 0.3109, 0, 0.8834], ["O", "8j", 0.0065, 0.2524, 0.318]], "relaxed_in": "r²SCAN", "starting_structure": "a calculated one, made by putting other elements into a structure from the Materials Project or the Crystallography Open Database and relaxing it with the learned potential PET-OMat"}, "ground_state": {"method": "r²SCAN", "program": "our DFT code", "energy_above_hull_meV_per_atom": 0, "magnetic_order": "antiferromagnetic"}, "notes_on_the_results": {"notes": ["The highest energy at which K 3p holds most of the states is −11.48 eV, and the next band begins 0.15 eV above that.", "The remaining notes are on the crystal's structure and ground state.", "Without a U, the gap in r²SCAN of a compound with moments on an open d shell can be several times too narrow."]}, "run_times": {"this_property": ["Our DFT code, r²SCAN single point with density of states (24 atoms, 60 k-points, 504-point k-mesh for the density of states, spin-polarised): 2.2 min on 16 vCPUs (Intel Xeon)."]}}